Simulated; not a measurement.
{"formula": "GdFeTeO6", "space_group": "P-31c", "property": "effective masses", "method": {"name": "r²SCAN+U without spin–orbit coupling or phonons, as the bare bands' conductivity masses, averaged over each edge's carriers at 300 K", "program": "The DFT code and BoltzTraP2 26.3.1"}, "notes": ["A carrier's mass is the harmonic mean over directions.", "The distance to the next band is the least at one k-point, among the states within 0.1 eV of the edge.", "The masses are averaged over magnetic domains.", "The moments are held in their order, which a real crystal may have lost at 300 K. Another order, even of nearly the same energy, can halve or double a heavy mass.", "Values are capped at 50 mₑ. A heavier mass is only rough, and the interpolation's noise can make it far too light.", "These masses can depend strongly on the U, and with the same U two codes differed by a quarter in one of our tests. Real carriers in such a crystal may hop as small polarons, which are left out.", "The remaining notes are on the crystal's structure and ground state.", "In our tests on oxides, the gap in r²SCAN with a U missed measured ones by 0.5 eV on average, and was about as often too wide as too narrow.", "r²SCAN+U can choose the wrong magnetic order, or give one to a crystal that really has none."], "caution": "Some of these results are doubtful; see the notes after them.", "structure": {"cell": {"a": 5.181, "c": 9.875}, "sites": [["Gd", "2b", 0, 0, 0], ["Fe", "2c", "1/3", "2/3", 0.25], ["Te", "2d", "2/3", "1/3", 0.25], ["O", "12i", 0.0145, 0.371, 0.6408]], "relaxed_in": "r²SCAN+U (U = 2.5 eV on Fe)", "starting_structure": "a guess, made by putting other elements into another crystal's structure, and relaxing or resizing it with learned potentials"}, "values": {"electron_mass_mₑ": 16, "electron_masses_by_direction_mₑ": {"in the ab plane": 11, "along c": "over 50"}, "electron_density_of_states_mass_mₑ": 13, "effective_density_of_conduction_states_at_300_K_per_cm3": 1.2e+21, "distance_to_the_next_conduction_band_of_its_spin_eV": 0.0, "hole_mass_mₑ": 8.9, "hole_masses_by_direction_mₑ": {"in the ab plane": 7.3, "along c": 15}, "hole_density_of_states_mass_mₑ": 13, "effective_density_of_valence_states_at_300_K_per_cm3": 1.2e+21, "distance_to_the_next_valence_band_of_its_spin_eV": 0.0}, "ground_state": {"method": "r²SCAN+U", "program": "dft", "energy_above_hull_meV_per_atom": 0, "magnetic_order": "antiferromagnetic", "kind_of_order_is_decided_in_this_method": false}, "notes_on_the_results": {"notes": ["Electrons: 11.4 mₑ in the ab plane and 79 along c, with a harmonic mean of 15.9. Their density-of-states mass, with all bands and valleys, is 12.9 mₑ. At the edge's own wavevector, the next band of its spin lies 0.02 eV higher. Among the states within 0.1 eV of the edge, that vertical distance falls to zero.", "The magnetic cell is twice as large as the crystal's primitive cell. That folds the bands, so the next band can be the same one, brought from another wavevector.", "The remaining notes are on the crystal's structure and ground state.", "The magnetic order is undecided, since the lowest states are too close to rank with confidence."], "on_the_method": {"known_error": "We have no test on magnets or on bands as narrow as its electrons' and holes', whose masses depend strongly on the functional and the U, and whose real carriers often hop as small polarons."}}, "run_times": {"this_property": ["r²SCAN+U single point with band energies, 8 runs (36 atoms, 128 k-points, spin-polarised): from 33 s (bands at 1 k-point) to 5.4 min (bands at 160 k-points) on 16 vCPUs, summing to 24 min.", "BoltzTraP2, band interpolation and Boltzmann transport (36 atoms, 20 bands, 411 irreducible k-points): 6 s on 4 vCPUs (AMD EPYC).", "Together these used 6.5 vCPU-hours."]}}